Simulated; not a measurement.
{"formula": "CdZnS2", "space_group": "Pmc2_1", "property": "point defect", "of": {"defect": "Zn vacancy"}, "method": {"name": "r²SCAN supercell at one k-point, searched from several starting structures in PBEsol, corrected for its size, and set against HSE06's band edges", "program": "VASP 6.6.1, with our DFT code for the band edges and the permittivity, and pydefect 0.10.1 for the correction", "known_error": "This sort of defect wasn't checked systematically, but donors' levels deeper than 0.1 eV were 0.4 eV from measured ones on average, and anion vacancies' 0.6 eV, and localised holes were up to 0.8 eV too deep; formation energies were 0.5 eV off for Schottky and Frenkel pairs, nearly all in halides, and a like calculation of neutral oxygen vacancies was 0.8 eV off."}, "notes": ["Charges from +4 to −2 were calculated, in a supercell of 48 atoms whose images lie 9.5 Å apart. There, at one mean-value k-point, away from Γ, VASP relaxed 48 defect structures with PBEsol, and then, with r²SCAN, the best at each charge that the defect held. A relaxation stops, often at its first step in the second functional, once it is predicted to gain under 4 meV more in the first or 8 meV in the second, and that gain is counted. One that runs out of steps may have up to 50 meV left. The size correction (after Kumagai and Oba) uses a static permittivity of 8.6 to 9.1 by axis.", "At a charge of 0 or above, the vacancy's holes can bond the anions around it in many ways. So further starting structures brought those anions together, or moved one towards the empty site. The most promising new structures, if any, were also relaxed in r²SCAN, and count where it finds them clearly lower. A still lower one isn't ruled out.", "The remaining notes are on the crystal's structure and ground state.", "The gap in r²SCAN is typically 20 to 30% too narrow, by our tests."], "caution": "Some of these results are doubtful; see the notes after them.", "structure": {"cell": {"a": 3.951, "b": 6.937, "c": 6.516}, "sites": [["Cd", "2a", 0, 0.1718, 0], ["Zn", "2b", 0.5, 0.338, 0.4961], ["S", "2a", 0, 0.1803, 0.3903], ["S", "2b", 0.5, 0.3533, 0.8548]], "relaxed_in": "r²SCAN", "starting_structure": "a calculated one from the Alexandria database"}, "values": {"host_band_gap_eV": 2.62, "stable_charges": [2, -1, -2], "further_charges_may_be_stable": true, "transition_levels": [{"charges": "+2/-1", "above_valence_band_eV": null, "below_conduction_band_eV": null}, {"charges": "-1/-2", "above_valence_band_eV": 1.15, "below_conduction_band_eV": 1.47, "kind": "hole localised at the defect"}], "formation_energy_with_fermi_level_at_valence_band_top_eV": {"+4": 1.64, "+3": 1.4, "+2": 1.24, "+1": 2.08, "0": 2.55, "-1": 3.2, "-2": 4.35}, "formation_energy_with_fermi_level_in_mid_gap_eV": 1.73, "growth_for_these_energies": {"favours_the_defect": "most", "chemical_potentials_from_elements_at_0_K_eV": {"Zn": -1.96}, "in_equilibrium_with": ["the phases into which the crystal would decompose, in its place", "elemental S", "solid ZnS from the Materials Project"]}, "opposite_growth": {"chemical_potentials_from_elements_at_0_K_eV": {"Zn": -0.34}, "in_equilibrium_with": ["the phases into which the crystal would decompose, in its place", "elemental Cd", "solid CdS from the Materials Project", "solid ZnS from the Materials Project"], "adds_to_formation_energy_eV": 1.62}, "unpaired_electrons": {"+2": 0, "-1": 1, "-2": 0}, "capture_of_a_carrier": {"charge_before": -1, "captures": "electron", "zero_phonon_line_eV": 1.47, "relaxation_energy_eV": 0.38, "mean_phonon_energy_meV": 22, "huang_rhys_factor": 17.1, "classical_barrier_to_nonradiative_capture_eV": 0.78, "emission_peak_if_radiative_eV": 1.09, "emission_width_at_300_K_eV": 0.34}}, "ground_state": {"method": "r²SCAN", "program": "our DFT code", "energy_above_hull_meV_per_atom": 13, "magnetic_order": "none"}, "notes_on_the_results": {"notes": ["Aligned by the mean electrostatic potential, HSE06's valence-band top lies 0.42 eV below r²SCAN's, and its conduction-band bottom 0.20 eV above r²SCAN's, whose gap is 2.00 eV with the supercell's settings. Unless it is said below, a deep level stays put while those edges move, so its depth changes by that edge's shift.", "The level (+2/−1) isn't settled, since if the localised hole comes out too deep, it comes out too near the valence band. The crossing (+2/−2) doesn't depend on that, and lies 0.78 eV above the valence-band top. At the level (−1/−2) the hole is localised on a single S (one with 2 Cd and 1 Zn neighbours). Its energy is taken from the orbital that it empties, in the distorted cell with that orbital filled, since r²SCAN would spread it out, and moves with the valence-band top from r²SCAN to HSE06.", "At a charge of −2, its 4 nearest S (at first 2.33 to 2.36 Å away) move about 0.05 Å inwards. At a charge of +2, one S atom nearby moves 2.1 Å, into the empty site, and then has 2 S at 2.08 Å. At a charge of −1 the defect has the localised hole. 62% of its orbital is on one S. The S's bond to Zn, of 2.27 Å, lengthens by 0.08 Å, and its 2 bonds to Cd, of 2.46 Å, lengthen by 0.08 Å. The S moves 0.28 Å relative to those neighbours.", "At a charge of 0 it or the atoms near it can rearrange, but the best such structure that was found misses being stable by 0.00 eV where it comes nearest: its 4 nearest S (at first 2.33 to 2.36 Å away) move by up to 0.1 Å outwards and 0.5 Å inwards, and two S have formed a bond of 2.11 Å.", "These energies put the crystal 13 meV per atom above its competing phases of other formulas, which is within the functional's error, so it is taken as level with them, which narrows the chemical potentials' range or fixes them.", "At a charge of −1 the defect can capture an electron from the conduction-band bottom, which frees 1.47 eV. The atoms then move, by 3.7 amu^½ Å in mass-weighted distance, and give 0.38 eV to phonons, so the emission peaks at 1.09 eV. Of that relaxation, 0.10 eV is the correction for the cell's size, mostly for the ions' polarisation beyond it. The motion and its forces are only those within the cell. By the forces that set off that motion, the phonons' mean energy is 22 meV, and so the Huang–Rhys factor is 17. That makes the band 0.22 eV wide at half its height in the cold, and 0.34 eV at 300 K. The two states' parabolas cross 0.78 eV up, which is the classical barrier to capture without light. Any error in HSE06's gap passes into these energies. Stiff modes rule the phonons' mean energy, so the Huang–Rhys factor is a lower bound. In our tests in GaN, this method's emission peaks were 0.15 to 0.9 eV too low.", "These numbers aren't settled, and are only for information. Counted from the valence-band top, the runs put the level (+2/−1) at 0.65 eV.", "With the Fermi level less than 0.44 eV below the conduction-band bottom its energy is below zero, so it would form until it had pushed the Fermi level back.", "The size correction reaches 2.2 eV, so the energy at a charge of +4 is less sure. Only the nearest neighbours are listed, so longer bonds may be left out. HSE06 often makes so wide a gap too narrow, by a few tenths of an eV or, in the widest, by over 2 eV, so levels may lie further from one edge or both than is given, and one just inside the true gap may be missed. The edges' error also passes into the formation energies of charged states, and of those with a shallow or localised carrier.", "Another form of this crystal is 5 meV per atom lower, so this one may be unstable to a distortion that this supercell can't hold."]}, "run_times": {"this_property": ["Our DFT code, r²SCAN single point (8 atoms, 54 k-points): 10 s on 4 vCPUs (AMD EPYC).", "Our DFT code, HSE06 single point (8 atoms, 54 k-points): 39 s on 16 vCPUs (AMD EPYC).", "Our DFT code, r²SCAN single point with band energies (8 atoms, 108 k-points, bands at 4 k-points): 12 s on 4 vCPUs (AMD EPYC).", "Our DFT code, r²SCAN DFPT Γ-point phonons, permittivity and Born charges with their ground state (8 atoms, 90 k-points, further k-points of its own for the field's response): 36 s on 16 vCPUs (AMD EPYC).", "pydefect, finite-size charge corrections, 52 runs: 2 to 4 s each on 4 vCPUs (Intel Xeon), summing to 1.9 min.", "Its runs, timed or not, include those on the perfect crystal, and any on an element, but not those behind its hull of competing phases."]}}